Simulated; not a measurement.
{"formula": "Rb2SrU2S7", "space_group": "I4/mmm", "property": "effective masses", "method": {"name": "r²SCAN+rVV10 without spin–orbit coupling or phonons, as the bare bands' conductivity masses, averaged over each edge's carriers at 300 K", "program": "The DFT code and BoltzTraP2 26.3.1"}, "notes": ["A carrier's mass is the harmonic mean over directions.", "The distance to the next band is the least at one k-point, among the states within 0.1 eV of the edge.", "Spin–orbit coupling splits a degenerate valence top, and can make the holes' density-of-states mass lighter.", "The moments are held in their order, which a real crystal may have lost at 300 K. Another order, even of nearly the same energy, can halve or double a heavy mass.", "Values are capped at 50 mₑ. A heavier mass is only rough, and the interpolation's noise can make it far too light.", "In reality an actinide's 5f bands are much changed by spin–orbit coupling and by correlation, which are left out, so the figures for any edge that is made of them are only a rough guide.", "The remaining notes are on the crystal's structure and ground state.", "A partly filled 5f shell has several states in r²SCAN, and a calculation can end in one that is up to 0.1 eV per atom above the lowest, with another gap and another ranking of the magnetic orders.", "The ground state's moments on uranium are the spins alone, without the orbital moments that spin–orbit coupling brings. The real moments on uranium, and their order, may be quite different, or they may vanish.", "r²SCAN puts the filled 5f levels of uranium too high and the empty ones too low, so the real gap may be much wider than r²SCAN's.", "With spin–orbit coupling a gap in r²SCAN+rVV10 is usually too narrow, so it needn't be nearer the real one than the gap without.", "r²SCAN+rVV10 can choose the wrong magnetic order, or give one to a crystal that really has none."], "caution": "Some of these results are doubtful; see the notes after them.", "values": {"electron_mass_mₑ": 7.0, "electron_masses_by_direction_mₑ": {"in the ab plane": 4.7, "along c": "over 50"}, "electron_density_of_states_mass_mₑ": 11, "effective_density_of_conduction_states_at_300_K_per_cm3": 9.1e+20, "distance_to_the_next_conduction_band_of_its_spin_eV": 0.0, "hole_mass_mₑ": "over 50", "hole_masses_by_direction_mₑ": {"in the ab plane": "over 50", "along c": "over 50"}, "hole_density_of_states_mass_mₑ": 26, "effective_density_of_valence_states_at_300_K_per_cm3": 3.3e+21, "distance_to_the_next_valence_band_of_its_spin_eV": 0.0}, "structure": {"cell": {"a": 5.185, "c": 26.44}, "sites": [["Rb", "4e", 0, 0, 0.1842], ["Sr", "2a", 0, 0, 0], ["U", "4e", 0, 0, 0.4025], ["S", "2b", 0, 0, 0.5], ["S", "4e", 0, 0, 0.3097], ["S", "8g", 0, 0.5, 0.0853]], "relaxed_in": "r²SCAN+rVV10", "starting_structure": "a calculated one from the Alexandria database"}, "ground_state": {"method": "r²SCAN+rVV10", "program": "dft", "energy_above_hull_meV_per_atom": 69, "magnetic_order": "antiferromagnetic", "kind_of_order_is_decided_in_this_method": false}, "notes_on_the_results": {"notes": ["Electrons: 4.70 mₑ in the ab plane and 160 along c, with a harmonic mean of 6.95. Their density-of-states mass, with all bands and valleys, is 11.0 mₑ. At the edge's own wavevector, the next band of its spin lies 0.01 eV higher. Among the states within 0.1 eV of the edge, that vertical distance falls to zero.", "Holes: 73 mₑ in the ab plane and over 1700 along c, with a harmonic mean of 110. Their density-of-states mass, with all bands and valleys, is 26.0 mₑ. Two bands of one spin meet at the edge, to within 5 meV.", "HSE06 puts a band edge in another valley, so the masses may differ from these.", "The gap of these bands, 1.16 eV, is well under HSE06's, 1.97, so their edges may be other states than the real ones, or have other shapes.", "The magnetic cell is twice as large as the crystal's primitive cell. That folds the bands, so the next band can be the same one, brought from another wavevector.", "The remaining notes are on the crystal's structure and ground state.", "Its orders lie further apart than couplings of spins could put them, mostly by their fillings of the 5f orbitals, so the order is in doubt."], "on_the_method": {"known_error": "We have no test on magnets or on bands as narrow as its electrons' and holes', whose masses depend strongly on the functional, and whose real carriers often hop as small polarons."}}, "run_times": {"this_property": ["r²SCAN+rVV10 single point with band energies, 7 runs (24 atoms, 75 k-points, spin-polarised): from 32 s (bands at 22 k-points) to 4.2 min (bands at 320 k-points) on 16 vCPUs (Intel Xeon), summing to 14 min.", "BoltzTraP2, band interpolation and Boltzmann transport (24 atoms, 30 bands, 492 irreducible k-points): 13 s on 4 vCPUs (Intel Xeon).", "Together these used 3.7 vCPU-hours."]}}